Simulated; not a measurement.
{"formula": "Rb3AuSi4", "space_group": "Pmmn", "property": "spin–orbit splittings at the band edges", "method": {"name": "r²SCAN with spin–orbit coupling", "program": "dft", "known_error": "In our tests on 11 semiconductors with no atom heavier than tellurium, r²SCAN's split-off energies were typically 5% under the measured ones (in Carrier and Wei, arXiv:cond-mat/0403409), while its gaps are usually too narrow, and its spin splittings have had only one test against measurement (Sakano et al., arXiv:1205.3005)."}, "notes": ["The bands, and so the gap, were made self-consistent with spin–orbit coupling, with no atom moved.", "The crystal has an inversion, which with time reversal keeps every level twofold, so no band's spins are split.", "Coordinates of k are in the reciprocal axes of the conventional cell.", "The remaining notes are on the crystal's structure and ground state.", "In an intermetallic compound, boride, carbide or silicide of a transition metal, the gap in r²SCAN can be too wide as well as too narrow."], "values": {"r²SCAN_gap_without_the_coupling_eV": 1.02, "r²SCAN_gap_with_the_coupling_eV": 0.93, "valence_top_at": "near k = (0.15, 0, 0)", "conduction_bottom_at": "zone-boundary point k = (0.5, 0.5, 0)", "valence_spin_splitting_meV": 0, "valence_spin_splitting_coefficient_α_eV_Å": 0, "conduction_spin_splitting_meV": 0, "conduction_spin_splitting_coefficient_α_eV_Å": 0}, "structure": {"origin_choice": 2, "cell": {"a": 6.947, "b": 12.429, "c": 5.93}, "sites": [["Rb", "2a", 0.25, 0.25, 0.0691], ["Rb", "4e", 0.25, 0.0189, 0.6602], ["Au", "2b", 0.25, 0.75, 0.8066], ["Si", "4e", 0.25, 0.6468, 0.1723], ["Si", "4f", 0.5671, 0.25, 0.5623]], "relaxed_in": "r²SCAN", "starting_structure": "a calculated one, made by putting other elements into a structure from the Materials Project or the Crystallography Open Database and relaxing it with the learned potential PET-OMat"}, "ground_state": {"method": "r²SCAN", "program": "dft", "energy_above_hull_meV_per_atom": 0, "magnetic_order": "none"}, "notes_on_the_results": {"notes": ["Without the coupling, neither edge is a threefold level that lies clear of the other bands, so no split-off energy is given."]}, "run_times": {"this_property": ["r²SCAN+SOC single point with band energies (16 atoms, 16 k-points, with a search for the band edges over many further k-points): 17 s on 16 vCPUs (Intel Xeon)."]}}